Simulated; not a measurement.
{"formula": "FeRh4PdGa2", "space_group": "P4/mmm", "property": "band gap", "method": {"name": "HSE06, without phonons or spin–orbit coupling", "program": "dft", "known_error": "In our tests HSE06 closed several narrow gaps, of up to 0.3 eV, and an optical one of 0.75 eV. A zero can also be false where the real crystal has a lower symmetry."}, "notes": ["The remaining notes are on the crystal's structure and ground state.", "r²SCAN puts the magnetic metals Cr, Fe and Co too low in energy beside many of their compounds, so one that has been made can seem unstable, most of all where that element is among its competing phases.", "r²SCAN can give a metal moments that are too large, or that the real one lacks, and can choose the wrong order."], "values": {"band_gap_eV": 0.0}, "structure": {"cell": {"a": 4.209, "c": 6.227}, "sites": [["Fe", "1a", 0, 0, 0], ["Rh", "4i", 0, 0.5, 0.2354], ["Pd", "1d", 0.5, 0.5, 0.5], ["Ga", "1b", 0, 0, 0.5], ["Ga", "1c", 0.5, 0.5, 0]], "relaxed_in": "r²SCAN", "starting_structure": "a calculated one from the Open Quantum Materials Database"}, "ground_state": {"method": "r²SCAN", "program": "dft", "energy_above_hull_meV_per_atom": 53, "band_gap_eV": 0.0, "magnetic_order": "ferromagnetic"}, "notes_on_the_results": {"notes": ["Neither spin has a gap at the Fermi level in HSE06."]}, "run_times": {"this_property": ["HSE06 single point with band energies (8 atoms, 245 k-points, bands at 13 k-points, spin-polarised): 66 s on 16 vCPUs (AMD EPYC).", "HSE06 single point (8 atoms, 245 k-points, spin-polarised): 56 s on 16 vCPUs (AMD EPYC).", "Together these used 33 vCPU-minutes."]}}